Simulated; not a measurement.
{"formula": "HgCdGeSe4", "space_group": "I-4", "property": "relaxed structure and formation energy", "method": {"name": "r²SCAN+rVV10", "program": "dft"}, "notes": ["A learned potential took the relaxation's first steps, and DFT finished it. No distortion of lower symmetry was looked for, except any that an order of spins or orbitals brings, so the crystal may be unstable against one.", "The values with spin–orbit coupling rest on a further run, with no atom moved. All the others leave it out.", "The hull is built from a list of measured and predicted phases of these elements, in the same method. Most of those were relaxed by a learned potential and then loosely by DFT, which in a few left the potential's cell as it was.", "Our list of phases has no other structure of this formula, so none was compared.", "Without spin–orbit coupling, a narrow gap in r²SCAN+rVV10 of a compound of Sb, Te, Hg or Tl can be too wide as well as too narrow.", "With spin–orbit coupling a gap in r²SCAN+rVV10 is usually too narrow, so it needn't be nearer the real one than the gap without."], "values": {"formation_energy_eV_per_atom": -0.419, "energy_above_hull_meV_per_atom": 0, "cohesive_energy_eV_per_atom": 2.84, "band_gap_eV": 1.12, "gap_is_direct": true, "least_direct_gap_eV": 1.12, "density_g_per_cm3": 6.31, "volume_Å3_per_atom": 26.37, "magnetic_order": "none", "formation_energy_with_spin_orbit_eV_per_atom": -0.423, "band_gap_with_spin_orbit_eV": 1.01, "least_direct_gap_with_spin_orbit_eV": 1.01, "dimensions_of_bonding": 3, "is_polar": false, "nearest_neighbours_Å": {"Ge–Se": 2.37, "Cd–Se": 2.67, "Hg–Se": 2.67}, "neighbours": {"Hg": "4 Se at 2.67 Å [HgSe₄ tetrahedron, angles 105 to 119°]", "Cd": "4 Se at 2.67 Å [CdSe₄ tetrahedron]", "Ge": "4 Se at 2.37 Å [GeSe₄ tetrahedron, angles 103 to 113°]", "Se": "1 Ge at 2.37 Å, 1 Hg at 2.67 Å and 1 Cd at 2.67 Å"}, "lowest_mixture_of_other_formulas": [{"formula": "Cd2GeSe4", "space_group": "I-4", "share_of_atoms": 0.5, "formation_energy_eV_per_atom": -0.551, "structure_is_by_analogy": true}, {"formula": "Hg2GeSe4", "space_group": "I-4", "share_of_atoms": 0.5, "formation_energy_eV_per_atom": -0.287, "structure_is_from": "the Materials Project"}], "energy_above_that_mixture_meV_per_atom": 0}, "structure": {"cell": {"a": 5.714, "c": 11.306}, "sites": [["Hg", "2a", 0, 0, 0], ["Cd", "2c", 0, 0.5, 0.25], ["Ge", "2d", 0, 0.5, 0.75], ["Se", "8g", 0.1926, 0.2386, 0.6189]], "relaxed_in": "r²SCAN+rVV10", "before_relaxation": {"source": "a calculated one from the Open Quantum Materials Database", "space_group": "I-4", "cell": {"a": 5.801, "c": 11.594}, "sites": [["Hg", "2a", 0, 0, 0], ["Cd", "2c", 0, 0.5, 0.25], ["Ge", "2d", 0, 0.5, 0.75], ["Se", "8g", 0.1924, 0.2404, 0.6195]]}}, "notes_on_the_results": {"notes": ["Through its 4 Se, Hg shares corners with 4 Cd and 4 Ge. Through its 4 Se, Cd shares corners with 4 Hg and 4 Ge. Through its 4 Se, Ge shares corners with 4 Hg and 4 Cd.", "The formation energy is relative to solid Hg, hcp Cd, diamond Ge and trigonal Se.", "No moments survive from a start with parallel spins.", "The band gap is direct, at Γ."], "on_the_method": {"known_error": "On compounds with a large volume per atom in our tests, it missed measured formation enthalpies by 0.06 eV per atom and volumes by 1.7% on average. Its competing phases and elements may have used any of our builds. Put on one zero, their energies agreed within 0.13 meV per atom in nine of ten, but about one magnetic run in fifty ended in another state."}}, "run_times": {"relaxation_and_ground_state": ["The learned potential PET-MAD, first guess at the structure, which DFT may not use (7 atoms): 6 s on 4 vCPUs (AMD EPYC).", "r²SCAN+rVV10 single point, 3 runs (7 atoms): from 9 s (32 k-points) to 17 s (200 k-points) on 4 vCPUs (Intel Xeon), summing to 43 s.", "r²SCAN+rVV10 relaxation (7 atoms, 4×4×4 k-mesh, 6 steps): 23 s on 4 vCPUs (Intel Xeon).", "r²SCAN+rVV10 single point with band energies, 2 runs (7 atoms, 4×4×4 k-mesh): 10 s (bands at 3 k-points) and 21 s (bands at 62 k-points) on 4 vCPUs (Intel Xeon).", "r²SCAN+rVV10+SOC single point with band energies (7 atoms, 32 k-points, bands at 8 k-points): 29 s on 4 vCPUs (Intel Xeon).", "r²SCAN+rVV10+SOC single point with band energies (7 atoms, 32 k-points, with a search for the band edges over many further k-points): 17 s on 16 vCPUs (Intel Xeon).", "Together these used 13 vCPU-minutes."]}}